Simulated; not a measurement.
{"formula": "CaHf15O31", "space_group": "P1", "property": "relaxed structure and formation energy", "method": {"name": "r²SCAN", "program": "dft", "known_error": "On oxides and halides in our tests, it missed measured formation enthalpies by 0.07 eV per atom and volumes by 1% on average. Its competing phases and elements may have used any of our builds. Put on one zero, their energies agreed within 0.13 meV per atom in nine of ten, but about one magnetic run in fifty ended in another state."}, "notes": ["A learned potential took the relaxation's first steps, and DFT finished it. No distortion of lower symmetry was looked for, except any that an order of spins or orbitals brings, so the crystal may be unstable against one.", "The values with spin–orbit coupling rest on a further run, with no atom moved. All the others leave it out.", "The hull is built from a list of measured and predicted phases of these elements, in the same method. Most of those were relaxed by a learned potential and then loosely by DFT, which in a few left the potential's cell as it was.", "In our tests the cohesive energies of 22 transition metals missed by 0.4 eV per atom on average, and a compound carries its elements' errors in proportion.", "A label such as Hf1 counts that element's sites, in the structure's order.", "The formation energy is relative to fcc Ca, hcp Hf and O₂ molecules.", "Our list of phases has no other structure of this formula, so none was compared.", "The gap in r²SCAN is typically 20 to 30% too narrow, by our tests."], "caution": "Some of these results are doubtful; see the notes after them.", "structure": {"cell": {"a": 7.27, "b": 7.283, "c": 10.2, "alpha": 90.03, "beta": 89.8, "gamma": 87.51}, "sites": [["Ca", "1a", -0.0005, 0.0026, -0.0007], ["Hf", "1a", 0.0052, 0.0204, 0.5069], ["Hf", "1a", 0.0075, 0.475, 0.9989], ["Hf", "1a", 0.0206, 0.4995, 0.5058], ["Hf", "1a", 0.2188, 0.2338, 0.2519], ["Hf", "1a", 0.2217, 0.2328, 0.7524], ["Hf", "1a", 0.2372, 0.7185, 0.7538], ["Hf", "1a", 0.255, 0.7151, 0.2758], ["Hf", "1a", 0.4973, 0.5259, 0.0047], ["Hf", "1a", 0.5109, 0.5198, 0.5117], ["Hf", "1a", 0.5191, 0.008, 0.0076], ["Hf", "1a", 0.524, 0.0088, 0.5067], ["Hf", "1a", 0.7192, 0.7446, 0.7619], ["Hf", "1a", 0.7242, 0.7399, 0.2583], ["Hf", "1a", 0.7373, 0.2188, 0.7578], ["Hf", "1a", 0.7391, 0.2208, 0.2561], ["O", "1a", 0.0941, 0.7659, 0.5707], ["O", "1a", 0.1521, 0.9706, 0.3216], ["O", "1a", 0.1621, 0.972, 0.8036], ["O", "1a", 0.2259, 0.5037, 0.1301], ["O", "1a", 0.255, 0.4676, 0.6314], ["O", "1a", 0.2693, 0.4821, 0.8844], ["O", "1a", 0.2709, 0.0934, 0.5684], ["O", "1a", 0.2745, 0.0843, 0.084], ["O", "1a", 0.2815, 0.4808, 0.3847], ["O", "1a", 0.4616, 0.7498, 0.1364], ["O", "1a", 0.4693, 0.166, 0.8315], ["O", "1a", 0.4713, 0.1558, 0.3305], ["O", "1a", 0.4721, 0.7565, 0.635], ["O", "1a", 0.4765, 0.7752, 0.8856], ["O", "1a", 0.4876, 0.7741, 0.3874], ["O", "1a", 0.5791, 0.2832, 0.0836], ["O", "1a", 0.5883, 0.2703, 0.5816], ["O", "1a", 0.6588, 0.4747, 0.3324], ["O", "1a", 0.6607, 0.4768, 0.834], ["O", "1a", 0.7369, 0.9712, 0.1383], ["O", "1a", 0.7539, 0.9857, 0.8755], ["O", "1a", 0.7603, 0.9678, 0.6307], ["O", "1a", 0.7746, 0.5884, 0.5826], ["O", "1a", 0.776, 0.9866, 0.383], ["O", "1a", 0.7816, 0.6083, 0.0771], ["O", "1a", 0.9617, 0.2656, 0.1339], ["O", "1a", 0.9654, 0.2572, 0.6275], ["O", "1a", 0.9744, 0.6718, 0.8435], ["O", "1a", 0.9781, 0.6579, 0.3238], ["O", "1a", 0.9816, 0.2704, 0.872], ["O", "1a", 0.9896, 0.2719, 0.3807]], "relaxed_in": "r²SCAN", "before_relaxation": {"source": "a calculated one from the Open Quantum Materials Database", "space_group": "P1", "cell": {"a": 7.246, "b": 7.26, "c": 10.166, "alpha": 89.99, "beta": 89.82, "gamma": 87.59}, "sites": [["Ca", "1a", 0, 0, 0], ["Hf", "1a", 0.0054, 0.021, 0.5072], ["Hf", "1a", 0.0072, 0.4749, 0.9989], ["Hf", "1a", 0.0207, 0.4996, 0.5056], ["Hf", "1a", 0.2184, 0.2344, 0.2517], ["Hf", "1a", 0.2212, 0.2333, 0.7527], ["Hf", "1a", 0.2379, 0.7173, 0.7541], ["Hf", "1a", 0.2542, 0.7158, 0.2753], ["Hf", "1a", 0.4978, 0.5261, 0.0056], ["Hf", "1a", 0.5105, 0.5202, 0.5116], ["Hf", "1a", 0.5193, 0.0073, 0.0085], ["Hf", "1a", 0.5242, 0.0086, 0.5072], ["Hf", "1a", 0.7189, 0.7443, 0.762], ["Hf", "1a", 0.7234, 0.7401, 0.2587], ["Hf", "1a", 0.7376, 0.218, 0.7579], ["Hf", "1a", 0.7393, 0.2198, 0.2567], ["O", "1a", 0.0941, 0.7655, 0.5707], ["O", "1a", 0.1508, 0.9713, 0.3217], ["O", "1a", 0.1631, 0.9719, 0.8047], ["O", "1a", 0.2273, 0.505, 0.1291], ["O", "1a", 0.257, 0.4679, 0.6309], ["O", "1a", 0.2695, 0.4801, 0.8839], ["O", "1a", 0.2705, 0.0941, 0.5685], ["O", "1a", 0.2736, 0.0826, 0.0845], ["O", "1a", 0.281, 0.4794, 0.3839], ["O", "1a", 0.4616, 0.7524, 0.1358], ["O", "1a", 0.4698, 0.1658, 0.8321], ["O", "1a", 0.4714, 0.1549, 0.3304], ["O", "1a", 0.4721, 0.7588, 0.6346], ["O", "1a", 0.4752, 0.7746, 0.8851], ["O", "1a", 0.4861, 0.7739, 0.3872], ["O", "1a", 0.5782, 0.2824, 0.0844], ["O", "1a", 0.5885, 0.27, 0.5816], ["O", "1a", 0.6582, 0.4749, 0.3323], ["O", "1a", 0.6612, 0.4765, 0.8344], ["O", "1a", 0.7392, 0.9712, 0.1383], ["O", "1a", 0.754, 0.9842, 0.876], ["O", "1a", 0.7621, 0.968, 0.6311], ["O", "1a", 0.774, 0.5887, 0.5827], ["O", "1a", 0.7758, 0.9845, 0.3833], ["O", "1a", 0.7804, 0.6088, 0.0766], ["O", "1a", 0.9617, 0.2662, 0.1336], ["O", "1a", 0.9657, 0.2592, 0.6275], ["O", "1a", 0.975, 0.6724, 0.8439], ["O", "1a", 0.9784, 0.6572, 0.3227], ["O", "1a", 0.9809, 0.2692, 0.872], ["O", "1a", 0.9877, 0.272, 0.3804]]}}, "values": {"formation_energy_eV_per_atom": -3.726, "energy_above_hull_meV_per_atom": 60, "cohesive_energy_eV_per_atom": 7.67, "band_gap_eV": 4.04, "density_g_per_cm3": 9.89, "volume_Å3_per_atom": 11.48, "magnetic_order": "none", "formation_energy_with_spin_orbit_eV_per_atom": -3.721, "band_gap_with_spin_orbit_eV": 4.04, "dimensions_of_bonding": 3, "is_polar": true, "nearest_neighbours_Å": {"Hf–O": 1.97, "Ca–O": 2.2}, "neighbours": {"Ca": "7 O (6 at 2.20 to 2.39 and 1 at 2.90 Å) [2 more O at 3.43 to 3.48 Å]", "Hf1, Hf3, Hf5, Hf6, Hf8, Hf9, Hf10, Hf11, Hf12, Hf13 and Hf15": "7 O at 1.97 to 2.36 Å [more O from 3.17 Å]", "Hf2 and Hf7": "6 O at 1.99 to 2.23 Å", "Hf4": "7 O at 2.06 to 2.33 Å", "Hf14": "7 O at 2.08 to 2.24 Å", "O1, O2, O7, O11, O12, O18, O19, O23 and O29": "3 Hf at 2.01 to 2.20 Å", "O3 and O8": "2 Hf at 1.97 to 2.06 Å (128 to 138° apart) and 1 Ca at 2.28 to 2.32 Å", "O4": "4 Hf at 2.10 to 2.36 Å", "O5, O6, O9, O10, O13, O14, O22, O24, O27 and O31": "4 Hf at 2.04 to 2.35 Å", "O15": "4 Hf at 2.10 to 2.25 Å", "O16": "3 Hf (1 at 2.01, 1 at 2.15 and 1 at 2.21 Å)", "O17": "3 Hf (1 at 2.01, 1 at 2.12 and 1 at 2.13 Å)", "O20, O21 and O26": "3 Hf at 2.08 to 2.23 Å and 1 Ca at 2.20 to 2.39 Å", "O25": "3 Hf (1 at 2.03, 1 at 2.11 and 1 at 2.30 Å)", "O28": "3 Hf (1 at 2.08, 1 at 2.15 and 1 at 2.16 Å) and 1 Ca at 2.90 Å", "O30": "3 Hf (1 at 1.99, 1 at 2.13 and 1 at 2.17 Å) and 1 Ca at 2.34 Å"}, "shortest_distances_of_other_pairs_Å": {"Hf–Hf": 3.33, "Ca–Hf": 3.44}, "lowest_mixture_of_other_formulas": [{"formula": "HfO2", "space_group": "P2_1/c", "share_of_atoms": 0.894, "formation_energy_eV_per_atom": -3.802, "structure_is_from": "the Materials Project"}, {"formula": "CaHfO3", "space_group": "Pnma", "share_of_atoms": 0.106, "formation_energy_eV_per_atom": -3.654, "structure_is_from": "the Materials Project"}], "energy_above_that_mixture_meV_per_atom": 60}, "notes_on_the_results": {"notes": ["Through its 7 O, Ca shares edges with 8 Hf, and corners with 3 Hf. Through its 6 to 7 O, each Hf shares edges with 0 to 1 Ca and 4 to 6 Hf, and corners with 0 to 1 Ca and 5 to 6 Hf.", "No moments survive from a start with parallel spins.", "Whether the band gap is direct is left open, since the calculated cell is nearly 4 copies of a smaller one, whose bands it folds together."]}, "run_times": {"relaxation_and_ground_state": ["The learned potential PET-MAD, first guess at the structure, which DFT may not use (47 atoms): 24 s on 4 vCPUs (AMD EPYC).", "r²SCAN single point, 3 runs (47 atoms): from 20 s (12 k-points) to 2.8 min (75 k-points) on 16 vCPUs (Intel Xeon), summing to 4.7 min.", "r²SCAN relaxation (47 atoms, 24 k-points, 5 steps): 53 s on 16 vCPUs (Intel Xeon).", "r²SCAN single point with band energies, 2 runs (47 atoms, 24 k-points): 43 s (bands at 7 k-points) and 1.7 min (bands at 72 k-points) on 16 vCPUs (Intel Xeon).", "r²SCAN+SOC single point with band energies (47 atoms, 12 k-points, bands at 12 k-points): 3.5 min on 16 vCPUs (Intel Xeon).", "Together these used 3.1 vCPU-hours."]}}